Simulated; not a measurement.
{"formula": "DyPtAl", "space_group": "Pnma", "property": "orbital make-up of the electronic states", "method": {"name": "r²SCAN, with Löwdin's projections of the states", "program": "our DFT code", "known_error": "In our tests on 61 crystals, our DFT code and VASP agreed within 0.05 eV on a centre and 1 point on a share nine times in ten, but another choice of orbitals often changes a share by 10 to 60% of itself, and typically moves a centre by 0.1 eV, or by 0.3 for an early metal's d and 0.7 for a metal's p."}, "notes": ["Our DFT code projects the states on free atoms' orbitals, made orthogonal by Löwdin's method, and our own script averages over energy, so counts and shares are approximate.", "A shell's centre is the mean energy of the middle 80% of its filled states, over all its element's atoms, and its marks are the means around their 10% and 90% points. Its count includes its share of the bonds, so a formally empty shell has one too.", "Energies are from the Fermi level, and states are counted down to −12 eV, or −17 for Dy 5d and Al 3p. A shell may have gaps between its marks, so its centre is a mean and needn't be a level. Weight in a distant band can pull a mark far out, and the centre too.", "Densities of states are of both spins, and are converged to about 5%, except beside narrow peaks and in dips. Those at the Fermi level are averaged over about 0.1 eV, so beside a steep edge they take in its tail.", "The rest of the states lies in shells that aren't named, such as most elements' outer s, or in no orbital, as between the atoms. Most metals' empty p shells aren't projected on, so their neighbours' counts and shares take in part of that weight.", "The d shell of Dy is wide enough to take in part of the neighbours' states, so its weight in the filled states and at the Fermi level can be too high.", "These states are calculated without spin–orbit coupling, which would split Pt 5d.", "The remaining notes are on the crystal's structure and ground state.", "Dy is calculated as trivalent, with its 4f electrons held in the core, so their moment and levels are left out. Its PAW file is pslibrary's, regenerated with an added f projector that was set by agreement with VASP.", "The ground state's values with spin–orbit coupling are our DFT code's without it, plus the changes that VASP finds in r²SCAN, since our DFT code can't add it with our PAW files that hold 4f electrons in the core."], "caution": "The crystal's structure or ground state is in some doubt; see the notes after the results.", "values": {"filled_shells": {"Dy 5d": {"electrons_per_atom": 2.1, "centre_eV": -2.92, "lower_mark_eV": -6.1, "upper_mark_eV": -0.5}, "Pt 5d": {"electrons_per_atom": 9.0, "centre_eV": -4.05, "lower_mark_eV": -5.1, "upper_mark_eV": -2.9}, "Al 3p": {"electrons_per_atom": 2.3, "centre_eV": -3.18, "lower_mark_eV": -6.4, "upper_mark_eV": -0.6}}, "states_at_the_fermi_level_per_eV_per_atom": 0.44, "mean_states_per_eV_per_atom_in_ranges_from_the_fermi_level": {"−1.5 to 0 eV": 0.47, "−0.3 to 0 eV": 0.37, "0 to 0.3 eV": 0.55, "0 to 1.5 eV": 0.47}, "shares_at_the_fermi_level_percent": {"Dy 5d": 42, "Al 3p": 31, "Pt 5d": 11, "the rest": 16}, "states_at_the_fermi_level_per_eV_per_atom_of_its_element": {"Dy 5d": 0.56, "Pt 5d": 0.15, "Al 3p": 0.41}}, "structure": {"cell": {"a": 6.876, "b": 4.403, "c": 7.711}, "sites": [["Dy", "4c", 0.0296, 0.25, 0.1811], ["Pt", "4c", 0.2726, 0.25, 0.8833], ["Al", "4c", 0.1437, 0.25, 0.5638]], "relaxed_in": "r²SCAN", "starting_structure": "a calculated one from the Materials Project"}, "ground_state": {"method": "r²SCAN", "program": "our DFT code", "energy_above_hull_meV_per_atom": 0, "magnetic_order_without_4f_moments": "none"}, "notes_on_the_results": {"notes": ["Within 1.5 eV of the Fermi level the density of states, per eV and atom and averaged over about 0.1 eV, is highest (0.83) at the upper end of that range. Within 1.5 eV of the Fermi level it is lowest (0.30) at the lower end of that range.", "The remaining notes are on the crystal's structure and ground state.", "Learned potentials relaxed some other structures of this formula and put them higher, and DFT didn't calculate them, so one may still be lower."]}, "run_times": {"this_property": ["Our DFT code, r²SCAN single point with density of states (12 atoms, 200 k-points, 1,350-point k-mesh for the density of states): 29 s on 16 vCPUs (AMD EPYC)."]}}